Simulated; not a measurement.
{"formula": "PbSnTe2", "space_group": "P4/mmm", "property": "barrier to an ion's migration", "of": {"ion": "Te", "charge": -2, "mechanism": "vacancy", "path": "the easiest"}, "method": {"name": "r²SCAN+rVV10 in a supercell, on paths from nudged elastic bands in the learned potential PET-MAD", "program": "The DFT code, with UPET 0.3.1 and ASE 3.30 for the paths", "known_error": "For doubly charged ions in crystals without moments we have compared only four barriers with measurements, which plain r²SCAN missed by 0.1 to 0.3 eV, three of them too low."}, "notes": ["The barrier is the least energy, above the lowest form of one isolated vacancy, at which the hops that were found join into an endless path. The energy to make the vacancy, its binding to other defects, and zero-point motion are left out.", "The potential's own figures come from structures that the learned potential PET-MAD relaxed and DFT didn't. The potential was trained on r²SCAN, and has no notion of charge.", "Within one search, any second potential only recalculates the energies, with no atom moved, and its figures aren't given here.", "An element's sites are numbered in the order in which the structure lists them.", "The search follows a limited number of forms and hops, and can miss a lower path.", "Fixed settings of the search for hops, unless a run says otherwise: BFGS relaxes the defect's forms to 0.015 eV/Å or for 150 steps, whichever comes first. Each hop is first relaxed halfway along, in up to 5 of the roomiest ways past the atoms in between. Only hops that may bear on a barrier, and a few more, get a band, by one of those ways. Another way gets one only if its middle lies below that band's top, so a lower way can be missed. A band starts with 5 to 9 images between its ends, and has springs of 1 eV/Å² and the improved tangent. FIRE moves it to 0.3 eV/Å or for 25 steps, and then, with its top image climbing and looser limits for the others, to 0.04 eV/Å or for 80 steps. A band that passes a resting place is split there. A top image that hasn't settled is then moved on its own, by BFGS. A hop is given up if its ends relax to other places, if over 0.12 eV/Å is left on its top image, or if an atom jumps over 2.2 Å between images. In a larger cell BFGS relaxes each form and saddle to 0.01 eV/Å or for 110 steps, with a saddle kept from moving along its band. Any band still running 120 minutes into the search is stopped, and so is any relaxation at 180 minutes.", "Fixed settings of DFT's correction of a hop: it takes up to 10 quasi-Newton steps, which start from the potential's force constants and move no atom over 0.2 Å. They end once the next is predicted to change the energy by under 0.02 eV, or 0.06 after the last that is allowed, and that change is added. A saddle whose first forces reach 0.15 eV/Å (rms) is also tested by a step off it, if any step is left.", "The values leave out spin–orbit coupling.", "The remaining notes are on the crystal's structure and ground state.", "Without spin–orbit coupling, the gap in r²SCAN+rVV10 of a compound of Pb, Bi or Po can be far wider than the real one, as it is in PbTe and Bi₂Te₃.", "With spin–orbit coupling a gap in r²SCAN+rVV10 is usually too narrow, so it needn't be nearer the real one than the gap without."], "caution": "Some of these results are doubtful; see the notes after them.", "structure": {"cell": {"a": 4.537, "c": 6.414}, "sites": [["Pb", "1a", 0, 0, 0], ["Sn", "1d", 0.5, 0.5, 0.5], ["Te", "1b", 0, 0, 0.5], ["Te", "1c", 0.5, 0.5, 0]], "relaxed_in": "r²SCAN+rVV10", "starting_structure": "an ordered model of a disordered alloy, made by putting other elements into a structure from the Materials Project or the Crystallography Open Database and relaxing it with the learned potential PET-OMat"}, "values": {"barrier_eV": 1.09, "path_crosses_the_crystal": "in the ab plane", "hops_calculated_in_DFT": [{"between": "Te1 and Te1", "length_Å": 4.54, "direction": "along a", "saddle_above_the_lowest_form_eV": 1.09}, {"between": "Te2 and Te1", "length_Å": 4.54, "direction": "along ⟨111⟩", "saddle_above_the_lowest_form_eV": 1.23}, {"between": "Te2 and Te2", "length_Å": 4.54, "direction": "along a", "saddle_above_the_lowest_form_eV": 1.42}], "energy_above_the_lowest_form_eV": {"Te2": 0.0, "Te1": 0.07}, "neighbours_of_the_moving_ion": {"at_the_limiting_saddle": "2 Sn at 2.95 Å and 2 Pb at 3.37 Å", "nearest_other_atom_there": "Te at 3.94 Å", "nearest_Sn_there_had_they_not_moved": "2.25 to 2.32 Å", "nearest_Sn_when_it_is_on_its_lattice_site": "4 at 3.21 Å"}, "by_the_learned_potential_alone": {"barrier_without_size_correction_eV": null, "energies_along_the_limiting_hop_without_size_correction_eV": [0.1, 0.19, 0.42, 0.68, 0.91, 1.01, 0.91, 0.69, 0.43, 0.2, 0.1], "limiting_hop_bows_by_Å": 0.2}}, "ground_state": {"method": "r²SCAN+rVV10", "program": "dft", "energy_above_hull_meV_per_atom": 8, "magnetic_order": "none"}, "notes_on_the_results": {"notes": ["The supercell has 64 atoms and repeats every 12.8 Å, with the crystal's lattice held. The vacancy is made by removing Te²⁻, against a uniform background charge, so no polaron goes with it. The crystal's gap is too narrow to tell whether the vacancy keeps that charge, or passes some of it to the bands.", "In PET-MAD the perfect supercell is slightly unstable: relaxed from small random shifts, its atoms end up to 0.08 Å from their sites, and its energy falls by 0.5 meV per atom, or 0.03 eV in all. The hops are those of the distorted supercell, with one of each kind standing for the rest.", "As the potential relaxes it in this supercell, without DFT, the vacancy is lowest at Te2. It is 0.10 eV higher at Te1.", "The barrier isn't corrected for the strain between the defect and its periodic copies, which is often worth 0.1 eV. The potential's correction, from a cell of 320 atoms (24.0 Å), wasn't applied, since its energies shift there against each other by up to 0.75 eV, which is more than strain would explain, so the cell's size may matter more than usual. By a sum over point charges, the charge's interaction with its copies makes the barrier too high by about 0.6 eV divided by the static permittivity, which wasn't calculated.", "On the potential's vacancy and saddle, r²SCAN+rVV10 found forces of 0.11 eV/Å (rms). Relaxing them in r²SCAN+rVV10 moved atoms by up to 0.32 Å. That took 3 steps for the vacancy and 2 steps for the saddle.", "Of 7 candidate hops, the potential has a finished band for 3. Those with no finished band include one from Te2 to Te2, of 6.41 Å along c, whose roughly relaxed middle lies at 2.23 eV.", "Joining hops into one network in all three directions takes 1.23 eV, by a calculation that rests partly on structures which only the potential relaxed.", "The potential's own barrier has no value, since the top of a hop that may decide the barrier changes from 1.01 to 1.29 eV between supercells of 64 and 320 atoms. Taken as they stand, its energies give 1.01 eV in this supercell."]}, "run_times": {"this_property": ["The learned potential PET-MAD, relaxations and nudged elastic bands for a vacancy's hops, then single points of the smaller cell in PET-OMat (63 atoms, at least 3 paths, minima and saddles relaxed again with 319 atoms): 6.3 min on 16 vCPUs (Intel Xeon).", "The learned potential PET-MAD, finite-difference Hessian to precondition DFT's steps, 5 runs (63 atoms): 30 to 43 s each on 4 vCPUs, summing to 3.1 min.", "r²SCAN+rVV10 single point, 23 runs (63 atoms, 4 k-points, charged cell): 18 to 33 s each on 16 vCPUs (AMD EPYC), summing to 9.5 min.", "Together these used 4.4 vCPU-hours."]}}